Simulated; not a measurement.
{"formula": "CuMnPa2O8", "space_group": "P1", "property": "relaxed structure and formation energy", "method": {"name": "r²SCAN", "program": "dft", "known_error": "On compounds of Pa to Cm in our tests, with or without rVV10, it missed over 50 measured formation enthalpies by 0.07 to 0.08 eV per atom and 147 volumes by 2.2% on average. Its competing phases and elements may have used any of our builds. Put on one zero, their energies agreed within 0.13 meV per atom in nine of ten, but about one magnetic run in fifty ended in another state."}, "notes": ["A learned potential took the relaxation's first steps, and DFT finished it. No distortion of lower symmetry was looked for, except any that an order of spins or orbitals brings, so the crystal may be unstable against one.", "The values with spin–orbit coupling rest on a further run, with no atom moved and the spins started along c. All the others leave it out. With Pa to Cm we haven't tested the coupling's effect on the formation energy against measurement, and it can differ much between functionals and between programs.", "The hull is built from a list of measured and predicted phases of these elements, in the same method. Most of those were relaxed by a learned potential and then loosely by DFT, which in a few left the potential's cell as it was.", "In our tests the cohesive energies of 22 transition metals missed by 0.4 eV per atom on average, and a compound carries its elements' errors in proportion.", "In our tests the cohesive energies of Th to Cm missed by up to 1 eV per atom.", "A label such as Pa1 counts that element's sites, in the structure's order.", "Our list of phases has no other structure of this formula, so none was compared.", "Few compounds of Pa have been made, so a missing competing phase is likelier than usual.", "r²SCAN binds monovalent Cu in oxides too weakly against divalent Cu and the metal, by about 0.1 eV for each Cu atom in our test against measurement. So it makes Cu₂O unstable against CuO and Cu, though the real one is stable.", "Protactinium has no stable isotope, so this crystal is radioactive.", "Its gap is called direct or indirect in the zone of the magnetic cell, which is twice as large as the crystal's primitive cell and folds its bands.", "r²SCAN can choose the wrong magnetic order, or give one to a crystal that really has none."], "caution": "Some of these results are doubtful; see the notes after them.", "structure": {"cell": {"a": 5.006, "b": 5.228, "c": 6.219, "alpha": 109.88, "beta": 107.15, "gamma": 99.42}, "sites": [["Cu", "1a", 0, 0, 0], ["Mn", "1a", 0.3196, 0.7819, 0.6603], ["Pa", "1a", 0.5353, 0.5111, 0.0825], ["Pa", "1a", 0.7725, 0.2336, 0.5434], ["O", "1a", 0.1315, 0.079, 0.749], ["O", "1a", 0.1706, 0.6545, 0.8779], ["O", "1a", 0.4128, 0.2429, 0.243], ["O", "1a", 0.4491, 0.8155, 0.4105], ["O", "1a", 0.5571, 0.5482, 0.7235], ["O", "1a", 0.664, 0.122, 0.8681], ["O", "1a", 0.8468, 0.9221, 0.2282], ["O", "1a", 0.9675, 0.5193, 0.4097]], "relaxed_in": "r²SCAN", "before_relaxation": {"source": "a calculated one from the Alexandria database", "space_group": "I-4", "cell": {"a": 5.286, "c": 10.833}, "sites": [["Cu", "2a", 0, 0, 0], ["Mn", "2c", 0, 0.5, 0.25], ["Pa", "2b", 0, 0, 0.5], ["Pa", "2d", 0, 0.5, 0.75], ["O", "8g", 0.1696, 0.2909, 0.9397], ["O", "8g", 0.1707, 0.7934, 0.3139]]}}, "values": {"formation_energy_eV_per_atom": -2.801, "energy_above_hull_meV_per_atom": 74, "cohesive_energy_eV_per_atom": 6.35, "band_gap_eV": 1.23, "gap_is_direct": false, "least_direct_gap_eV": 1.35, "density_g_per_cm3": 8.42, "volume_Å3_per_atom": 11.65, "magnetic_order": "antiferromagnetic", "kind_of_order_is_decided_in_this_method": true, "net_moment_μB_per_formula_unit": 0.0, "formation_energy_with_spin_orbit_eV_per_atom": -2.818, "band_gap_with_spin_orbit_eV": 1.21, "dimensions_of_bonding": 3, "is_polar": true, "nearest_neighbours_Å": {"Mn–O": 1.88, "Cu–O": 1.92, "Pa–O": 2.09}, "neighbours": {"Cu": "6 O (5 at 1.92 to 2.13 and 1 at 2.59 Å) [1 more O at 3.09 Å]", "Mn": "6 O at 1.88 to 1.98 Å [MnO₆ octahedron, angles 79 to 109°]", "Pa1 and Pa2": "8 O at 2.09 to 2.52 Å", "O1, O2 and O6": "1 Mn at 1.95 to 1.98 Å, 1 Cu at 1.95 to 2.13 Å and 2 Pa at 2.29 to 2.52 Å", "O3 and O7": "1 Cu at 1.92 to 2.04 Å and 2 Pa at 2.09 to 2.26 Å", "O4": "1 Mn at 1.90 Å and 2 Pa at 2.21 and 2.33 Å", "O5": "1 Mn at 1.89 Å, 2 Pa at 2.27 and 2.34 Å and 1 Cu at 2.59 Å", "O8": "1 Mn at 1.88 Å and 2 Pa at 2.17 and 2.48 Å"}, "shortest_distances_of_other_pairs_Å": {"Cu–Mn": 3.05, "Cu–Pa": 3.24, "Mn–Pa": 3.33, "Pa–Pa": 3.61}, "lowest_mixture_of_other_formulas": [{"formula": "Pa2O5", "space_group": "R-3m", "share_of_atoms": 0.583, "formation_energy_eV_per_atom": -3.848, "structure_is_from": "our own calculations"}, {"formula": "MnO2", "space_group": "P4_2/mnm", "share_of_atoms": 0.25, "formation_energy_eV_per_atom": -2.008, "structure_is_from": "the Materials Project"}, {"formula": "CuO", "space_group": "C2/c", "share_of_atoms": 0.167, "formation_energy_eV_per_atom": -0.771, "structure_is_from": "the Materials Project"}], "energy_above_that_mixture_meV_per_atom": 74}, "notes_on_the_results": {"notes": ["The crystal's relaxation began in space group I-4 with 12 atoms in the primitive cell, and didn't keep that symmetry.", "Through its 6 O, Cu shares edges with 2 Mn and 4 Pa, and corners with 4 Pa. Through its 6 O, Mn shares edges with 2 Cu and 4 Pa, and corners with 4 Pa. Through its 8 O, each Pa shares edges with 2 Cu, 2 Mn and 4 Pa, and corners with 2 Cu and 2 Mn.", "The formation energy is relative to fcc Cu, antiferromagnetic δ-Mn (lower in r²SCAN than its usual form), tetragonal Pa and O₂ molecules.", "Without a U, the gap in r²SCAN of a compound with moments on an open d shell can be several times too narrow."]}, "run_times": {"relaxation_and_ground_state": ["The learned potential PET-OMat, first guess at the structure, which DFT may not use (12 atoms): 8 s on 4 vCPUs (AMD EPYC).", "r²SCAN single point, 13 runs (12 atoms): from 12 s (128 k-points, light settings) to 38 s (75 k-points, spin-polarised) on 4 vCPUs (Intel Xeon), summing to 6.0 min.", "r²SCAN single point, 22 runs (spin-polarised): from 15 s (12 atoms, 288 k-points) to 2.5 min (48 atoms, 32 k-points, light settings) on 16 vCPUs, summing to 22 min.", "r²SCAN relaxation, 16 runs (spin-polarised): from 16 s (12 atoms, 144 k-points, 2 steps) to 8.8 min (48 atoms, 36 k-points, 12 steps) on 16 vCPUs, summing to 37 min.", "r²SCAN single point with band energies, 4 runs (24 atoms, spin-polarised): from 26 s (24 k-points, bands at 14 k-points) to 3.0 min (144 k-points, bands at 145 k-points) on 16 vCPUs (Intel Xeon), summing to 8.5 min.", "r²SCAN+SOC single point with band energies (24 atoms, 24 k-points, bands at 14 k-points): 68 s on 16 vCPUs (Intel Xeon).", "Together these used 19 vCPU-hours."]}}